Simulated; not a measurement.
{"material": "amorphous SiO₂/largely crystalline HfO₂ with an oxide layer of 75% Ho and 25% Ba", "family": "dipole layers between amorphous silica and largely crystalline hafnia", "design": {"dopant": "Ba", "codopant": "Ho", "share": 75}, "added_cations_1e14_per_cm2": {"Ba": 1.81, "Ho": 5.44}, "method": "Learned potentials made this structure. NEP89 quenched the two films, and PET-MAD relaxed them, and then, with every mass set to 25 u, melted the middle of the stack at 5000 K, held it at 3200 K for 4.5 ps, cooled it to 1400 K in 9 ps and then to 100 K, and relaxed it. r²SCAN in our DFT code at 500 eV (PAW, Γ point, dipole correction) then relaxed it for up to 12 steps, towards 0.12 eV/Å. Atoms tagged 0 stayed where the potentials put them, and those tagged 2 moved as one body. The undoped stacks' and crystalline oxides' values were calculated beforehand in our DFT code, with the same PAW files. A threshold shift is the vacuum step of a blank, which is the same stack with a layer of HfO₂, less this stack's. The learned potential is poor for open 4f shells, so it melted Y in place of Ho, and only the DFT relaxation tells the two apart. There Ho is trivalent, with its 4f electrons held in the core, so their levels are left out of the gap.", "check_against_measurements": "This method missed its check: for six elements, differences between mean shifts were 0.32 V off, where 0.25 was allowed and predicting no change gives 0.44. That supports a large change's direction, and not its size. The other quantities are unchecked. No measured shift was compared for Ba. No measured shift was compared for Ho.", "limits": "There is no silicon channel, gate metal or fixed charge, and the layer was put at the interface by hand. The potentials have no explicit long-range electrostatics. PET-MAD's energies favour large dipoles more than r²SCAN's do, so it probably exaggerates differences between layers. The slab's free faces can set its gap. The melt's height is fixed by an assumed volume for each oxide, which the added thickness mostly repeats.", "note": "This is one small glass. Its step scatters from glass to glass by 0.6 to 1.2 V, depending on the layer, so only the mean of many is a prediction. A state's shares are as our DFT code divides it among the atoms, and another division would give other shares.", "caution": "Some of these results are doubtful; see the notes after them.", "zero_of_the_shifts": "The blank only adds HfO₂ to HfO₂, which should shift nothing, yet its vacuum step lies 0.26 ± 0.05 V from that of the stack with no layer, for an unknown cause. So the zero of these shifts is unsure by about that much, and those from the blank were mostly more negative than the measured ones.", "threshold_shift_of_all_cells_V": {"mean": -0.553, "standard_error": 0.078, "cells": 128, "mean_from_the_stack_with_no_layer": -0.289}, "r2SCAN": {"vacuum_step_hafnia_less_silica_eV": 0.272, "slab_gap_eV": 3.887, "highest_filled_state_shares": {"O": 0.95, "Si": 0.0, "Hf": 0.05, "Ho": 0.0, "Ba": 0.0}, "lowest_empty_state_shares": {"O": 0.7, "Si": 0.2, "Hf": 0.01, "Ho": 0.05, "Ba": 0.03}, "threshold_shift_V": -1.188, "largest_force_left_eV_per_angstrom": 0.103, "dopants": {"Ba": {"effective_coordination_number": 5.83, "oxygen_bond_angstrom": 2.82, "share_of_its_oxygens_on_Si": 0.69, "share_of_its_oxygens_on_Hf": 0.31}, "Ho": {"effective_coordination_number": 5.26, "oxygen_bond_angstrom": 2.241, "share_of_its_oxygens_on_Si": 0.45, "share_of_its_oxygens_on_Hf": 0.5}}, "Si_O_Si_bridges": 42, "oxygens_on_one_Si": 12, "O_O_bonds": 0}, "structure_from_the_learned_potentials": {"cell_angstrom": [10.5, 10.5, 30.0], "elements": "O O O O O O O O O O Si O O Si O Si O Si Si Si O O Si O Si Si O O O O O O O O O Si Si Si Si O O O O Si Si Si Si O O O O O O Si O Si Si Si O Si Si O O O Si O O O O O O O O O Hf O O Hf O O O O Hf Hf O Hf Hf O O O O O O O Hf Hf Hf O O O Hf O O O O Hf O O O O O Hf Hf O O O O Hf O O O Hf Hf O O Hf Hf O O O Hf O Hf O O Hf Hf O Hf O Hf O O O O O Ho Ho O Ho Ba Ho Ho O O O Ba O Ho O O O O", "tags": "1111110101100110011011001100011111101000000011001010110101000101010000002122121222221111211211111221122111122212122222112121221122222111112122111111111111111111111", "positions_angstrom": [[3.142, 6.511, 13.369], [2.488, 8.133, 18.486], [4.434, 9.702, 13.2], [3.192, 0.818, 11.518], [0.627, 0.057, 11.025], [2.276, 3.105, 14.692], [4.453, 9.65, 7.067], [9.186, 7.65, 14.082], [8.537, 1.467, 6.618], [8.664, 6.896, 10.998], [3.651, 5.547, 12.122], [7.376, 3.233, 5.305], [0.946, 4.693, 7.307], [9.031, 1.045, 14.901], [8.675, 9.558, 10.554], [6.876, 3.673, 9.229], [5.668, 2.308, 6.83], [1.645, 1.058, 11.863], [1.275, 3.806, 10.683], [7.638, 4.477, 6.346], [7.656, 4.561, 10.37], [6.979, 2.118, 9.715], [7.037, 1.801, 6.091], [3.736, 7.984, 9.126], [1.592, 1.681, 14.828], [10.032, 10.145, 9.866], [4.227, 7.091, 6.719], [0.634, 2.072, 6.899], [2.06, 8.692, 7.2], [7.342, 8.608, 12.559], [4.652, 4.558, 12.918], [4.525, 6.483, 11.113], [2.507, 0.784, 15.831], [10.353, 4.636, 10.875], [8.155, 6.568, 16.219], [10.15, 5.696, 7.331], [4.67, 0.502, 12.237], [1.544, 3.213, 7.636], [5.978, 0.838, 9.478], [6.539, 0.26, 5.714], [0.088, 8.867, 9.033], [5.784, 6.479, 8.696], [7.687, 3.846, 7.844], [4.573, 2.698, 7.956], [7.774, 8.287, 11.026], [5.055, 7.316, 9.858], [0.469, 8.68, 7.451], [9.09, 5.178, 6.206], [6.337, 8.204, 10.314], [5.279, 3.87, 8.871], [5.299, 1.692, 13.121], [10.352, 9.984, 6.675], [2.474, 4.812, 11.194], [8.166, 8.913, 13.909], [9.738, 0.863, 8.806], [9.021, 6.186, 14.911], [5.798, 6.813, 7.089], [9.054, 5.458, 10.316], [4.536, 1.378, 8.912], [9.944, 0.983, 7.205], [3.575, 8.362, 7.537], [7.783, 3.312, 18.064], [6.461, 5.6, 6.26], [1.468, 0.723, 13.451], [6.073, 9.755, 6.93], [4.138, 8.85, 16.344], [9.519, 5.755, 8.824], [6.605, 8.215, 6.778], [3.15, 3.108, 7.296], [6.627, 10.364, 8.346], [1.504, 2.949, 9.224], [10.481, 7.232, 6.934], [4.603, 1.239, 22.877], [0.473, 5.612, 18.64], [1.101, 7.96, 24.267], [1.098, 9.214, 22.684], [1.293, 8.692, 16.161], [6.35, 5.375, 23.166], [10.044, 0.13, 21.056], [1.103, 6.488, 22.879], [6.349, 4.001, 24.637], [8.097, 9.216, 22.684], [9.85, 5.377, 23.167], [4.602, 2.708, 24.268], [0.303, 2.695, 19.69], [9.625, 6.866, 19.731], [1.226, 1.055, 20.368], [0.719, 7.783, 20.437], [8.1, 6.491, 22.877], [6.168, 0.104, 20.994], [7.903, 5.649, 19.147], [1.104, 3.963, 22.687], [6.296, 7.698, 17.948], [4.068, 0.411, 18.377], [1.156, 4.451, 20.126], [7.494, 3.672, 20.056], [0.918, 6.874, 17.027], [2.852, 1.561, 24.694], [2.85, 4.002, 24.645], [7.995, 8.119, 20.245], [4.249, 4.353, 20.176], [9.846, 1.562, 24.694], [2.852, 6.812, 24.695], [9.83, 7.837, 17.948], [7.994, 2.04, 14.239], [4.252, 7.191, 17.62], [4.484, 7.585, 19.869], [6.35, 9.252, 24.642], [8.101, 1.244, 22.868], [4.601, 6.491, 22.875], [8.263, 1.883, 20.2], [9.848, 0.126, 23.168], [4.501, 1.003, 20.187], [6.349, 6.81, 24.694], [9.85, 6.812, 24.693], [4.607, 9.215, 22.682], [4.598, 3.963, 22.686], [2.85, 0.126, 23.167], [5.16, 6.346, 15.85], [5.597, 2.788, 19.963], [1.1, 1.239, 22.884], [2.606, 8.073, 20.582], [4.602, 7.96, 24.266], [6.185, 5.23, 21.013], [2.851, 9.253, 24.636], [8.1, 2.71, 24.263], [8.104, 10.255, 20.585], [1.049, 0.369, 18.512], [8.101, 3.968, 22.681], [6.355, 1.559, 24.691], [8.1, 7.96, 24.268], [9.849, 4.004, 24.638], [6.353, 0.123, 23.166], [2.961, 2.219, 20.723], [0.087, 6.031, 15.388], [2.448, 9.952, 17.332], [6.41, 6.93, 19.834], [2.774, 5.634, 21.038], [1.1, 2.712, 24.271], [5.632, 3.657, 15.507], [2.851, 5.374, 23.171], [9.846, 9.253, 24.639], [8.185, 10.278, 18.664], [2.78, 4.123, 18.963], [9.188, 10.184, 13.925], [2.753, 6.09, 16.699], [3.667, 4.742, 15.085], [5.001, 8.047, 14.48], [0.002, 1.693, 15.304], [8.046, 8.732, 17.127], [1.254, 8.468, 13.681], [9.216, 1.641, 18.162], [6.77, 5.065, 16.972], [5.649, 0.205, 10.928], [8.202, 5.075, 14.096], [5.174, 5.403, 18.598], [5.396, 1.033, 15.755], [1.154, 2.575, 11.707], [6.616, 3.542, 13.54], [9.915, 5.269, 21.005], [7.008, 8.987, 15.034], [2.842, 10.142, 20.848], [8.475, 0.493, 16.319]]}, "structure_after_r2SCAN": {"cell_angstrom": [10.5, 10.5, 30.0], "elements": "O O O O O O O O O O Si O O Si O Si O Si Si Si O O Si O Si Si O O O O O O O O O Si Si Si Si O O O O Si Si Si Si O O O O O O Si O Si Si Si O Si Si O O O Si O O O O O O O O O Hf O O Hf O O O O Hf Hf O Hf Hf O O O O O O O Hf Hf Hf O O O Hf O O O O Hf O O O O O Hf Hf O O O O Hf O O O Hf Hf O O Hf Hf O O O Hf O Hf O O Hf Hf O Hf O Hf O O O O O Ho Ho O Ho Ba Ho Ho O O O Ba O Ho O O O O", "tags": "1111110101100110011011001100011111101000000011001010110101000101010000002122121222221111211211111221122111122212122222112121221122222111112122111111111111111111111", "positions_angstrom": [[3.119, 6.272, 13.308], [2.202, 7.587, 18.29], [4.3, 9.283, 12.94], [3.115, 0.661, 11.488], [0.547, 0.02, 11.001], [2.087, 2.756, 14.735], [4.453, 9.65, 7.067], [8.967, 7.251, 13.969], [8.537, 1.467, 6.618], [8.661, 6.899, 10.941], [3.645, 5.379, 12.03], [7.376, 3.233, 5.305], [0.946, 4.693, 7.307], [8.872, 0.668, 14.823], [8.609, 9.544, 10.49], [6.876, 3.673, 9.229], [5.668, 2.308, 6.83], [1.587, 0.958, 11.859], [1.231, 3.735, 10.682], [7.638, 4.477, 6.346], [7.643, 4.571, 10.341], [6.974, 2.118, 9.725], [7.037, 1.801, 6.091], [3.736, 7.984, 9.126], [1.412, 1.331, 14.848], [9.982, 10.128, 9.85], [4.227, 7.091, 6.719], [0.634, 2.072, 6.899], [2.06, 8.692, 7.2], [7.252, 8.508, 12.47], [4.557, 4.264, 12.744], [4.532, 6.372, 11.077], [2.306, 0.344, 15.766], [10.322, 4.589, 10.876], [7.896, 6.017, 16.008], [10.15, 5.696, 7.331], [4.561, 0.208, 12.197], [1.544, 3.213, 7.636], [5.978, 0.838, 9.478], [6.539, 0.26, 5.714], [0.088, 8.867, 9.033], [5.784, 6.479, 8.696], [7.687, 3.846, 7.844], [4.573, 2.698, 7.956], [7.728, 8.262, 10.962], [5.029, 7.283, 9.862], [0.469, 8.68, 7.451], [9.09, 5.178, 6.206], [6.293, 8.207, 10.249], [5.279, 3.87, 8.871], [5.123, 1.297, 13.232], [10.352, 9.984, 6.675], [2.434, 4.755, 11.094], [8.013, 8.561, 13.872], [9.738, 0.863, 8.806], [8.777, 5.728, 14.684], [5.798, 6.813, 7.089], [9.042, 5.439, 10.313], [4.536, 1.378, 8.912], [9.944, 0.983, 7.205], [3.575, 8.362, 7.537], [7.42, 2.697, 17.874], [6.461, 5.6, 6.26], [1.324, 0.511, 13.393], [6.073, 9.755, 6.93], [3.855, 8.362, 16.17], [9.519, 5.755, 8.824], [6.605, 8.215, 6.778], [3.15, 3.108, 7.296], [6.627, 10.364, 8.346], [1.504, 2.949, 9.224], [10.481, 7.232, 6.934], [4.178, 0.423, 22.626], [0.106, 4.962, 18.32], [0.676, 7.144, 24.016], [0.673, 8.398, 22.433], [1.022, 8.172, 15.963], [5.924, 4.56, 22.916], [9.644, -0.59, 20.796], [0.678, 5.673, 22.628], [5.924, 3.185, 24.386], [7.672, 8.4, 22.433], [9.425, 4.561, 22.916], [4.177, 1.892, 24.018], [-0.078, 2.03, 19.453], [9.304, 6.195, 19.486], [0.833, 0.421, 20.202], [0.472, 6.94, 20.2], [7.675, 5.676, 22.626], [5.755, -0.635, 20.772], [7.545, 5.034, 18.924], [0.679, 3.147, 22.436], [6.016, 7.099, 17.802], [3.764, -0.213, 18.254], [0.804, 3.79, 19.788], [7.154, 3.042, 19.885], [0.644, 6.325, 16.804], [2.427, 0.745, 24.444], [2.425, 3.186, 24.394], [7.705, 7.482, 19.972], [3.876, 3.696, 19.842], [9.421, 0.746, 24.443], [2.427, 5.996, 24.444], [9.56, 7.268, 17.756], [7.923, 1.692, 14.082], [3.975, 6.669, 17.417], [4.145, 6.887, 19.688], [5.925, 8.436, 24.391], [7.676, 0.428, 22.618], [4.176, 5.675, 22.624], [7.876, 1.24, 20.017], [9.423, -0.69, 22.917], [4.126, 0.392, 20.068], [5.924, 5.994, 24.443], [9.425, 5.996, 24.442], [4.182, 8.399, 22.431], [4.173, 3.148, 22.435], [2.425, -0.69, 22.916], [4.948, 5.919, 15.676], [5.228, 2.119, 19.737], [0.674, 0.423, 22.633], [2.305, 7.448, 20.364], [4.177, 7.144, 24.016], [5.809, 4.53, 20.765], [2.426, 8.437, 24.385], [7.675, 1.894, 24.012], [7.699, 9.617, 20.352], [0.71, -0.27, 18.344], [7.676, 3.152, 22.43], [5.93, 0.743, 24.441], [7.675, 7.145, 24.017], [9.424, 3.188, 24.387], [5.928, -0.692, 22.915], [2.546, 1.59, 20.479], [-0.168, 5.52, 15.158], [2.143, 9.422, 17.179], [6.091, 6.288, 19.667], [2.396, 4.812, 20.788], [0.675, 1.896, 24.02], [5.445, 3.258, 15.361], [2.426, 4.558, 22.921], [9.42, 8.437, 24.388], [7.717, 9.725, 18.433], [2.421, 3.435, 18.62], [9.1, 9.781, 13.906], [2.502, 5.582, 16.486], [3.518, 4.356, 14.897], [4.783, 7.68, 14.361], [-0.174, 1.278, 15.325], [7.751, 8.133, 17.004], [1.06, 8.213, 13.52], [8.874, 1.06, 18.027], [6.51, 4.581, 16.842], [5.613, 0.164, 10.898], [7.997, 4.7, 13.747], [4.839, 4.805, 18.339], [5.26, 0.699, 15.939], [1.154, 2.502, 11.706], [6.446, 3.109, 13.45], [9.5, 4.518, 20.708], [6.811, 8.537, 14.953], [2.439, 9.493, 20.663], [8.185, 0.08, 16.164]]}, "notes_on_the_results": {"known_limit": "Where our DFT code holds a lanthanide's 4f shell in the core, it uses pslibrary's PAW files with an added f projector. That projector was set by agreement with VASP, so a repeat in VASP isn't wholly independent. "}, "run_times": ["melt and quench of 2 cells with the learned potential PET-MAD, 64 runs (163 atoms): 2,783 to 5,676 s each on 4 vCPUs (AMD EPYC, Intel Xeon).", "r²SCAN relaxation in our DFT code, 128 runs (163 atoms): 131 to 1,271 s each on 16 vCPUs (AMD EPYC, Intel Xeon).", "HSE06 single point in our DFT code, 4 runs (163 atoms): 660 to 1,453 s each on 16 vCPUs (Intel Xeon)."]}